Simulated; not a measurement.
{"step": "Si• + H₂ → Si–H + H", "site": "a dangling bond on Si, backed by three O", "place": "6.1 Å into the amorphous SiO₂ from interface 1, strained Si₀.₇₅Ge₀.₂₅(110) under nitrided SiO₂", "stack": "nitrided SiO₂ on strained Si₀.₇₅Ge₀.₂₅(110)", "series": ["a molecule that passivates one dangling bond and frees an H atom (at H133, a dangling bond on Si, backed by three O) in a stack of nitrided SiO₂ on strained Si₀.₇₅Ge₀.₂₅(110), by the molecule", "the step X• + H₂ → X–H + H (X is the site's own atom), at the dangling bonds in a stack of nitrided SiO₂ on strained Si₀.₇₅Ge₀.₂₅(110)", "X• + H₂ → X–H + H (X is the site's own atom), at the dangling bond that H133 leaves in a stack of nitrided SiO₂ on Si(110), and in stacks of the same bonding, by the channel's share of Ge"], "model": "The clean cell has 235 atoms and is 10.9 × 11.5 Å in the plane. It repeats 19 Å of Si₀.₇₅Ge₀.₂₅ and 13 Å of amorphous SiO₂, with no vacuum. In the plane the Si₀.₇₅Ge₀.₂₅ has r²SCAN's lattice constant of Si (a = 5.444 Å). The alloy has its share of Ge in each plane, at random, but its atoms that bond to the film's anions are all Si, and so are those that bear H. Its band edges are those of a 16-atom cell, which in r²SCAN lay within 0.06 eV (about 10% of the gap) of the mean of six random 64-atom ones. The film is one small, fully bonded network of about 2.3 g/cm³, which stands in for the glass. It has five N atoms near interface 1 and three near interface 2, but its band edges and permittivity are taken as the pure oxide's. The channel's atoms with one, two and three bonds to O or N number 11, 0 and 0 at interface 1, and 10, 0 and 1 at interface 2. The cell has the bonds of a model of nitrided SiO₂ on Si(110). That is one of 48 networks that were annealed by switching bonds under a model of springs, with four H atoms on chosen sorts of site. The learned potential PET-MAD relaxed the lowest, and r²SCAN chose among eight for a low energy, a clean gap, a small field in the channel and a usual density. The cell was aged until 47 anneals and pushes with PET-MAD proposed nothing that r²SCAN put 0.01 eV lower. r²SCAN then relaxed its atoms and its period. A real interface has many local structures, and this is only one.", "method": "Plane-wave PAW DFT in our DFT code, with waves that fade out about a cutoff of 510 eV and end at 561, the one k-point (¼, ¼, ¼) and 0.01 eV of Gaussian smearing. A model of springs sketched routes for this step, with its possible partners and the sides from which they meet. PET-MAD and another learned potential followed those, and proposed 4 routes. The meta-GGA r²SCAN took a single point at each one's top, and relaxed the ends of the lowest 1, with all atoms free in a fixed lattice. It ran a climbing-image nudged elastic band of five inner images on 1 of them. The screened hybrid HSE06 then relaxed that route's ends and band again. The values in the double range-separated hybrid HISS and the long-range corrected hybrid LC-ωPBE are single points on HSE06's structures. The values in r²SCAN+rVV10 and the GGA RPBE are single points on r²SCAN's structures. The periodic images of each stage's fitted dipole are removed by this study's own model of layered dielectrics. Every functional's start, top and end were solved with a search for lower electronic states. This is one step at one site of one model, and another mechanism can be lower. The energies have no vibrations, tunnelling or temperature.", "known_errors": "Against 10 measured activation energies of H₂'s reaction with dangling bonds and of the H's loss, with zero-point terms, HSE06 was 0.35 eV off on average (16% of their size). That missed our marks, but beat predicting no change between like cases. The others' mean misses were: HISS 0.36 eV (17%), r²SCAN 0.39 eV (18%). At the Si and Ge of a channel, its barriers counted from H₂ in the gas were on average 0.33 eV too low (21%), and its energies to free an H atom 0.48 eV too high (18%). Some of the measured barriers count from H₂ dissolved in the oxide, which could move that first error by 0.1 eV (6%) either way. Those are all in Si, SiGe, SiC or SiO₂, and no other material's, passivant's or step's energy was checked. In 162 cases drawn at random, a wider search from another seed found a top over 0.1 eV lower in r²SCAN for 11, by up to 1.05 eV (65% of its barrier). In 124 cases, VASP's r²SCAN barrier on the same structures differed by 0.01 eV on average (0.9%). A site alone was relaxed once from the clean stack's structure, with no search for lower forms. ", "conventions": "The reaction energy is the end's less the start's. Each is this route's own local minimum, with the reactants or the products side by side, and their lowest form can lie well under it. Atoms keep their numbers in the clean stack, but for added ones and the site's own H, which follow those, and z runs across the layers. Each near atom is given in one periodic image, so a bond may cross the cell's edge. An IAO charge is an atom's charge in our DFT code's intrinsic atomic orbitals.", "bonds_in_HSE06": {"broken": ["H236–H237"], "formed": ["Si132–H236"]}, "barrier_eV": {"HSE06": 0.46, "HISS": 0.47, "LC-ωPBE": 0.52, "r²SCAN": 0.46, "r²SCAN+rVV10": 0.46, "RPBE": 0.55}, "reverse_barrier_eV": {"HSE06": 0.13, "HISS": 0.21, "LC-ωPBE": 0.24, "r²SCAN": 0.06, "r²SCAN+rVV10": 0.07, "RPBE": 0.02}, "reaction_energy_eV": {"HSE06": 0.33, "HISS": 0.25, "LC-ωPBE": 0.28, "r²SCAN": 0.4, "r²SCAN+rVV10": 0.39, "RPBE": 0.53}, "eV over the neutral dangling bond alone and H₂ in the gas": {"start": {"HSE06": 0.03, "HISS": 0.02, "LC-ωPBE": 0.04, "r²SCAN": -0.02, "r²SCAN+rVV10": -0.11, "RPBE": 0.14}, "top": {"HSE06": 0.49, "HISS": 0.48, "LC-ωPBE": 0.56, "r²SCAN": 0.44, "r²SCAN+rVV10": 0.35, "RPBE": 0.7}, "end": {"HSE06": 0.36, "HISS": 0.27, "LC-ωPBE": 0.32, "r²SCAN": 0.38, "r²SCAN+rVV10": 0.28, "RPBE": 0.68}}, "eV over the neutral passivated site alone and a free H atom": {"start": {"HSE06": -0.29, "HISS": -0.22, "LC-ωPBE": -0.24, "r²SCAN": -0.47, "r²SCAN+rVV10": -0.54, "RPBE": -0.41}, "top": {"HSE06": 0.17, "HISS": 0.24, "LC-ωPBE": 0.28, "r²SCAN": -0.02, "r²SCAN+rVV10": -0.08, "RPBE": 0.14}, "end": {"HSE06": 0.04, "HISS": 0.03, "LC-ωPBE": 0.04, "r²SCAN": -0.08, "r²SCAN+rVV10": -0.15, "RPBE": 0.12}}, "reaction_energy_between_the_separated_parts_eV": {"HSE06": 0.32, "HISS": 0.24, "LC-ωPBE": 0.28, "r²SCAN": 0.45, "r²SCAN+rVV10": 0.43, "RPBE": 0.55}, "agreement_of_the_functionals": {"spread_of_the_barrier": "0.09 eV, or 20% of HSE06's barrier", "all_give_the_reaction_energy_one_sign": true}, "paths": {"HSE06": {"distance_along_it_angstrom": [0.0, 0.64, 1.23, 1.89, 2.48, 3.19, 3.94], "uncorrected_energy_eV": [0.0, 0.01, 0.04, 0.17, 0.46, 0.35, 0.33], "lengths_angstrom": {"Si132–H236": [3.28, 2.94, 2.64, 2.2, 1.59, 1.47, 1.47], "H236–H237": [0.74, 0.75, 0.75, 0.77, 1.15, 1.98, 2.46]}}, "r²SCAN": {"distance_along_it_angstrom": [0.0, 0.56, 1.15, 1.82, 2.39, 3.06, 3.83], "uncorrected_energy_eV": [0.0, 0.01, 0.04, 0.18, 0.46, 0.41, 0.4], "lengths_angstrom": {"Si132–H236": [3.25, 2.95, 2.64, 2.19, 1.6, 1.48, 1.47], "H236–H237": [0.74, 0.75, 0.75, 0.77, 1.14, 1.92, 2.45]}}}, "hydrogen's_vibrations_in_r²SCAN": {"moving_atoms_with_all_others_held": ["H236", "H237"], "harmonic_modes_per_cm": {"start": [92, 147, 225, 231, 274, 4379], "top": ["871i", 187, 289, 915, 961, 1133], "end": [120, 176, 220, 806, 867, 2242], "H₂ in the gas": [4437]}, "zero_point_energy_to_add_eV": {"barrier": {"H": -0.116, "D": -0.082}, "top_over_H₂_in_the_gas": {"H": -0.06, "D": -0.04}, "reverse_barrier": {"H": -0.059, "D": -0.041}, "reaction_energy": {"H": -0.057, "D": -0.04}}}, "rates": {"about": "Estimates as (kT/h) exp(−barrier/kT), with any zero-point term above, and with no entropy or tunnelling. They are for atoms that already lie as at that end, so the supply of a reactant isn't in them. A barrier under 0.15 eV has none, nor has a path with no top between its ends, or an end that is held or that lies over a dip. The isotope ratio is from the harmonic partition functions of the modes above. An error of 0.1 eV is a factor of 18 at 125 °C, and of 6 at 400 °C.", "forward at 125 °C": {"log10_per_second": {"HSE06": 8.6, "HISS": 8.4, "LC-ωPBE": 7.8, "r²SCAN": 8.6, "r²SCAN+rVV10": 8.6, "RPBE": 7.4}, "spread_in_decades": 1.2, "rate_over_that_with_D_for_every_moving_H": 5.1}, "forward at 400 °C": {"log10_per_second": {"HSE06": 10.6, "HISS": 10.5, "LC-ωPBE": 10.1, "r²SCAN": 10.6, "r²SCAN+rVV10": 10.6, "RPBE": 9.9}, "spread_in_decades": 0.7, "rate_over_that_with_D_for_every_moving_H": 3.0}, "reverse at 125 °C": {"log10_per_second": {"HISS": 11.0, "LC-ωPBE": 10.6}, "spread_in_decades": 0.4, "rate_over_that_with_D_for_every_moving_H": 2.2}, "reverse at 400 °C": {"log10_per_second": {"HISS": 12.0, "LC-ωPBE": 11.8}, "spread_in_decades": 0.2, "rate_over_that_with_D_for_every_moving_H": 1.8}}, "electrons_in_HSE06": {"gap of Si₀.₇₅Ge₀.₂₅, eV": 0.9, "start": {"iao_charges": {"H236": 0.01, "H237": -0.01, "Si132": 1.38}, "hirshfeld_spins": {"Si132": 0.65}, "localised orbitals over the valence edge of Si₀.₇₅Ge₀.₂₅": [{"eV": -0.83, "spin": "up", "filling": 1.0, "largest_shares": {"Si132": 0.47, "O235": 0.09, "O229": 0.08}}]}, "top": {"iao_charges": {"H236": -0.15, "H237": -0.04, "Si132": 1.57}, "hirshfeld_spins": {"H237": 0.54, "Si132": 0.2, "H236": 0.09}, "localised orbitals over the valence edge of Si₀.₇₅Ge₀.₂₅": [{"eV": -0.77, "spin": "up", "filling": 1.0, "largest_shares": {"H237": 0.48, "H236": 0.19, "Si132": 0.13}}]}, "end": {"iao_charges": {"H236": -0.18, "H237": 0.01, "Si132": 1.58}, "hirshfeld_spins": {"H237": 0.84}}}, "ends_in_HSE06": {"start": [{"atom": "H236", "bonds_angstrom": {"H237": 0.745}}, {"atom": "H237", "bonds_angstrom": {"H236": 0.745}}, {"atom": "Si132", "bonds_angstrom": {"O198": 1.62, "O229": 1.63, "O235": 1.632}, "bond_angles_degrees": [106.9, 107.0, 110.6]}], "end": [{"atom": "H236", "bonds_angstrom": {"Si132": 1.468}}, {"atom": "H237", "bonds_angstrom": {}}, {"atom": "Si132", "bonds_angstrom": {"H236": 1.468, "O198": 1.612, "O229": 1.623, "O235": 1.625}, "bond_angles_degrees": [107.3, 107.5, 108.6, 110.6, 111.0, 111.8]}]}, "near_atoms_in_HSE06_angstrom": {"start": {"H237": [0.14, -1.34, 0.06], "H236": [-0.16, -0.72, -0.23], "Si132": [0.49, 2.22, -1.52], "O203": [2.96, 0.8, 0.01], "O207": [-3.03, -0.61, 0.39], "O184": [1.93, 0.59, 2.4], "Si139": [3.02, -0.02, 1.38], "O191": [2.78, -1.58, 1.04], "O214": [-1.51, -1.66, 2.54], "O228": [-2.89, 1.61, -0.77], "O217": [-1.21, -1.82, -2.76], "O186": [1.49, -0.82, -3.13], "O229": [1.31, 1.74, -2.84], "O235": [-0.94, 2.9, -1.95], "Si156": [-2.85, -1.62, 1.64], "O198": [1.37, 3.39, -0.81], "O188": [0.9, -1.54, 3.32], "Si159": [-2.36, 3.05, -1.19], "Si161": [2.33, 0.57, -3.32], "O175": [1.3, -3.8, 0.93], "Si148": [2.79, -3.15, 0.77], "O234": [-2.14, 3.82, 0.23], "Si165": [2.84, 3.79, -0.32]}, "top, those over 0.1 Å from the start": {"H237": [0.0, 0.0, 0.0], "H236": [0.19, 0.96, -0.6]}, "end, those over 0.1 Å from the start": {"H237": [-0.04, -1.3, -0.12], "H236": [0.2, 1.09, -0.62]}}, "run_times": ["r²SCAN relaxation in our DFT code (235 atoms): 61 s on 16 vCPUs (AMD EPYC).", "r²SCAN single point with a search for lower states in our DFT code, 5 runs (234 to 236 atoms): 123 to 337 s each on 16 vCPUs (AMD EPYC, Intel Xeon).", "sketches of the reaction's routes from a model of springs: 4 s on 2 vCPUs (AMD EPYC).", "searches for saddles and their ends with a learned potential, and not DFT (236 atoms): 22 s on one shared H100.", "r²SCAN single point in our DFT code, 4 runs (236 atoms): 82 to 200 s each on 16 vCPUs (AMD EPYC, Intel Xeon).", "r²SCAN relaxation of a reaction's end in our DFT code, 3 runs (234 to 236 atoms): 129 to 272 s each on 16 vCPUs (AMD EPYC, Intel Xeon).", "search of the reaction's routes with the learned potential PET-MAD (236 atoms): 1,015 s on 16 vCPUs (Intel Xeon).", "r²SCAN elastic band in our DFT code (236 atoms): 843 s on 32 vCPUs (AMD EPYC).", "HSE06 relaxation in our DFT code (235 atoms): 268 s on 16 vCPUs (AMD EPYC).", "HSE06 single point with a search for lower states in our DFT code, 5 runs (234 to 236 atoms): 33 to 44 s each on one H200.", "HSE06 relaxation of a reaction's end in our DFT code, 3 runs (234 to 236 atoms): 16 to 24 s each on one H200.", "HSE06 elastic band in our DFT code (236 atoms): 170 s on one H200.", "HISS single point with a search for lower states in our DFT code, 5 runs (234 to 236 atoms): 46 to 57 s each on one H200.", "RPBE single point with a search for lower states in our DFT code, 5 runs (234 to 236 atoms): 95 to 165 s each on 16 vCPUs (AMD EPYC, Intel Xeon).", "r²SCAN+rVV10 single point with a search for lower states in our DFT code, 5 runs (234 to 236 atoms): 108 to 231 s each on 16 vCPUs (AMD EPYC, Intel Xeon).", "LC-ωPBE single point with a search for lower states in our DFT code, 5 runs (234 to 236 atoms): 67 to 78 s each on one H200.", "r²SCAN displacements of hydrogen in our DFT code, 3 runs (236 atoms): 466 to 930 s each on 16 vCPUs (AMD EPYC, Intel Xeon)."]}